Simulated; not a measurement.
{"formula": "Cs3Al2H9", "space_group": "P6_3/mmc", "property": "effective masses", "method": {"name": "r²SCAN without spin–orbit coupling or phonons, as the bare bands' conductivity masses, averaged over each edge's carriers at 300 K", "program": "The DFT code and BoltzTraP2 26.3.1", "known_error": "We have no test on bands as narrow as its holes', whose masses depend strongly on the functional, and whose real carriers often hop as small polarons, while in our tests the electrons' masses of 12 semiconductors were 8% off HSE06's."}, "notes": ["A carrier's mass is the harmonic mean over directions.", "The distance to the next band is the least at one k-point, among the states within 0.1 eV of the edge.", "Coordinates of k are in the reciprocal axes of the conventional cell.", "The remaining notes are on the crystal's structure and ground state.", "The gap in r²SCAN is typically 20 to 30% too narrow, by our tests."], "structure": {"cell": {"a": 6.261, "c": 14.815}, "sites": [["Cs", "2b", 0, 0, 0.25], ["Cs", "4f", "1/3", "2/3", 0.0822], ["Al", "4f", "1/3", "2/3", 0.6626], ["H", "6h", 0.5444, 0.0888, 0.25], ["H", "12k", 0.1981, 0.3962, 0.6069]], "relaxed_in": "r²SCAN", "starting_structure": "a calculated one from the Alexandria database"}, "values": {"electron_mass_mₑ": 0.52, "electron_masses_by_direction_mₑ": {"in the ab plane": 0.57, "along c": 0.45}, "electron_density_of_states_mass_mₑ": 0.83, "effective_density_of_conduction_states_at_300_K_per_cm3": 1.9e+19, "conduction_bottom_at": "near k = (0, 0, 0.44)", "distance_to_the_next_conduction_band_eV": 0.0, "hole_mass_mₑ": 3.7, "hole_masses_by_direction_mₑ": {"in the ab plane": 3.6, "along c": 3.7}, "hole_density_of_states_mass_mₑ": 6.5, "effective_density_of_valence_states_at_300_K_per_cm3": 4.2e+20, "valence_top_at": "M", "distance_to_the_next_valence_band_eV": 0.0}, "ground_state": {"method": "r²SCAN", "program": "dft", "energy_above_hull_meV_per_atom": 0, "magnetic_order": "none"}, "run_times": {"this_property": ["r²SCAN single point with band energies, 6 runs (28 atoms, 32 k-points): from 13 s (bands at 16 k-points) to 23 s (bands at 320 k-points) on 16 vCPUs (Intel Xeon), summing to 1.7 min.", "r²SCAN single point with band energies (28 atoms, 32 k-points, bands at 1 k-point): 20 s on 4 vCPUs (Intel Xeon).", "BoltzTraP2, band interpolation and Boltzmann transport (28 atoms, 7 bands, 239 irreducible k-points): 12 s on 4 vCPUs (AMD EPYC).", "Together these used 29 vCPU-minutes."]}}